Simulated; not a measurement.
{"formula": "MgGeP2", "space_group": "I-42d", "property": "vacancy", "of": {"defect": "Mg vacancy", "charge": 0}, "method": {"name": "r²SCAN supercell, relaxed in a fixed cell", "program": "dft", "known_error": "In 25 pure metals the vacancy's energy was 0.3 eV from the measured one on average and up to 1.1 eV off, and five vacancies other than O's in compounds with a gap were 0.2 to 1.1 eV too low; no alloy or metallic compound was checked, and of magnetic compounds only two oxides, whose O vacancies were 0.3 and 0.9 eV too high."}, "notes": ["It is in a supercell of 64 atoms that repeats every 11.5 Å.", "In the compound the chemical potential of Mg is at most its element's, and wherever it is lower, the vacancy costs less by as much.", "Only the neutral defect was calculated, though in a crystal with a gap a charged one may cost less.", "The remaining notes are on the crystal's structure and ground state.", "The gap in r²SCAN is typically 20 to 30% too narrow, by our tests."], "values": {"formation_energy_with_its_atom_put_in_its_element_eV": 4.26, "the_same_with_no_atom_moved_eV": 4.46, "element_as": "hcp Mg (space group P6_3/mmc)", "change_of_net_moment_muB": 2.0}, "structure": {"cell": {"a": 5.765, "c": 10.616}, "sites": [["Mg", "4a", 0, 0, 0], ["Ge", "4b", 0, 0, 0.5], ["P", "8d", 0.2804, 0.25, 0.125]], "relaxed_in": "r²SCAN", "starting_structure": "a calculated one from the Materials Project"}, "ground_state": {"method": "r²SCAN", "program": "dft", "energy_above_hull_meV_per_atom": 4, "magnetic_order": "none"}, "notes_on_the_results": {"notes": ["Relaxing moves the nearest atoms: 4 P by between 0.26 Å inwards and 0.04 Å outwards.", "The crystal's gap in r²SCAN is 1.73 eV, and the vacancy leaves 2.0 empty states in it, about 0.4 eV above the valence band.", "A learned potential (PET-OMat) gave DFT its first guess, and found no other low minimum by pushing the atoms around this vacancy. Two further starting structures for DFT had a new bond between two of the vacancy's anions. One of those gave the lowest form, though those anions moved apart again. Also relaxed: the same site from its first guess, 0.08 eV higher (its largest move is P's 0.17 Å); the same site from a starting structure with bonded anions, 0.22 eV higher (its largest move is P's 1.21 Å and its shortest new contact is P–P at 2.27 Å)."]}, "run_times": {"this_property": ["The learned potential PET-OMat, relaxations of a supercell with a vacancy (63 atoms, 1 defect position): 53 s on 16 vCPUs (Intel Xeon).", "r²SCAN relaxation in a fixed cell, 6 runs (9 k-points): from 22 s (63 atoms, 4 steps) to 2.0 min (63 atoms, spin-polarised, 9 steps) on 16 vCPUs (AMD EPYC), summing to 5.8 min.", "r²SCAN single point, 15 runs (63 atoms, spin-polarised): from 25 s to 73 s (both of those: 9 k-points) on 16 vCPUs (AMD EPYC), summing to 12 min.", "r²SCAN single point, 2 runs (8 atoms): 7 s (72 k-points) and 8 s (128 k-points) on 4 vCPUs (AMD EPYC).", "Together these used 5.1 vCPU-hours.", "Its runs, timed or not, include those on the perfect crystal, but not any shared ones behind its element's energy."]}}